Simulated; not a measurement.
{"formula": "Nb0.75Ti2.25Se4", "space_group": "P6_3/m", "property": "random alloy", "of": {"alloy": "(Nb1-xTix)3Se4", "x": 0.75}, "method": {"name": "r²SCAN on a special quasirandom cell of 56 atoms, at 0 K and without the entropy of mixing", "program": "The DFT code, and icet 4.0 for the arrangement", "known_error": "We have no test on such alloys, and in our tests on eight alloys of two metals, the mixing energy missed the measured or fitted one by 17 meV per atom on average, and by 48 in Cu–Au."}, "notes": ["In our tests on metals, r²SCAN made strong magnets' moments 14% too large on average, and gave moments to many that have no magnetic order, which can also shift a mixing energy.", "Without a U, r²SCAN's gap in a compound with moments on an open d shell can be several times too narrow, or missing.", "The distances are means over each shared site's 6 nearest atoms.", "The formation energy is relative to bcc Nb, ω-Ti (lower in r²SCAN than its usual form) and trigonal Se."], "structure": {"cell": {"a": 9.916, "c": 3.593}, "sites": [[{"Nb": 0.25, "Ti": 0.75}, "6h", 0.4886, 0.1231, 0.25], ["Se", "2c", "1/3", "2/3", 0.25], ["Se", "6h", 0.3469, 0.2968, 0.25]], "relaxed_in": "r²SCAN", "starting_structure": "one between the relaxed Nb3Se4 and Ti3Se4, both begun in the structure of Nb3Se4, which is a measured one from the Crystallography Open Database"}, "values": {"mixing_energy_meV_per_atom": 10.5, "interaction_parameter_eV_per_shared_site": 0.13, "formation_energy_eV_per_atom": -1.272, "net_spin_moment_μB_per_atom": null, "mean_sizes_of_spin_moments_in_atomic_spheres_μB": {"Ti": 0.49}, "density_g_per_cm3": 5.36, "volume_Å3_per_atom": 21.85, "volume_above_vegards_law_percent": -0.1, "mean_nearest_neighbour_distances_Å": {"Nb–Se": 2.65, "Ti–Se": 2.6}}, "ground_state": {"method": "r²SCAN", "program": "dft", "energy_above_hull_meV_per_atom": 10}, "notes_on_the_results": {"notes": ["The mixing energy takes the end members on the cell's own k-points, and would be 10.4 meV per atom with them on their usual meshes. In our tests on small cells of metals, the k-points left errors of up to 4 meV per atom in the mixing energy.", "The cell's spins were started in the ferrimagnetic order that was found for Ti3Se4. No other start was tried, so a lower state may exist, and a real alloy's spins may be disordered. The mixing energy is taken from each end member's own lowest state, which for Nb3Se4 has no moments.", "The cell's net moment of 0.02 μB per atom doesn't count as a value, since it depends on how this one arrangement shares the atoms between the two directions of spin.", "The structure is the supercell's average, in Nb3Se4's symmetry, and the atoms lie up to 0.13 Å from its sites. A learned potential took the relaxation's first steps, and DFT finished it."]}, "run_times": {"this_property": ["r²SCAN single point, 2 runs (14 atoms): 10 s (160 k-points, light settings) and 19 s (63 k-points, spin-polarised) on 4 vCPUs (AMD EPYC).", "r²SCAN single point, 3 runs (14 atoms): from 9 s to 9 s (both of those: 160 k-points, spin-polarised, light settings) on 16 vCPUs (AMD EPYC), summing to 27 s.", "r²SCAN relaxation (14 atoms, 176 k-points, 6 steps): 16 s on 16 vCPUs (AMD EPYC).", "r²SCAN single point with band energies (14 atoms, 176 k-points, bands at 122 k-points): 21 s on 16 vCPUs (AMD EPYC).", "The learned potential PET-MAD, first guess at the structure, which DFT may not use (14 atoms): 14 s on 4 vCPUs (AMD EPYC).", "r²SCAN single point, 5 runs (14 atoms): from 15 s (160 k-points, light settings) to 1.9 min (320 k-points) on 4 vCPUs, summing to 4.3 min.", "r²SCAN single point, 16 runs: from 7 s (14 atoms, 350 k-points) to 9.3 min (56 atoms, 80 k-points, spin-polarised) on 16 vCPUs, summing to 22 min.", "r²SCAN relaxation, 6 runs: from 18 s (14 atoms, 176 k-points, 5 steps) to 15 min (56 atoms, 48 k-points, spin-polarised, 6 steps) on 16 vCPUs (Intel Xeon), summing to 26 min.", "r²SCAN single point with band energies (14 atoms, 350 k-points, bands at 212 k-points, spin-polarised): 49 s on 16 vCPUs (AMD EPYC).", "The learned potential PET-OMat, relaxations of the shaken end members, with the choice of their supercell (56 atoms): 38 s on 4 vCPUs (AMD EPYC).", "icet and the learned potential PET-OMat, search for a special quasirandom structure, and its relaxation to start DFT from (56 atoms): 39 s on 4 vCPUs (AMD EPYC).", "Together these used 14 vCPU-hours.", "Its runs, timed or not, include those on its pure end members."]}}